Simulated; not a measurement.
{"series": "The B step (close-packed, with a triangular microfacet) between (111) terraces, on the (553) faces of fluorite crystals", "what_changes": "the crystal", "about": "These values are gathered from the members' own records, and the series may have further members that aren't given here. A pair of members is compared in the methods that have both. The methods disagree on it if two put it in opposite orders, each by more than any stated margin, and it's otherwise too close to tell if one is within that margin. Signs are counted likewise. A percentage is null where the mean size is within the margin. Agreement between methods doesn't show that they're right.", "quantities": [{"quantity": "the step's energy, in meV/Å, with its lowest ending and the chemical potentials midway", "methods_and_checks": ["Single points in VASP on PBEsol's structures, each stretched to the method's own bulk lattice, at 0 K and with no reconstruction. The slabs are about 18 Å thick, with 0.3 eV of smearing. The method missed our check against 13 measured step energies: r²SCAN+rVV10 was within 20% on Cu, Ag, Pt and Pb, but far off on TiN(111) and Nb(110). Its dipoles were 28% and 76% under two measured ones."], "members": [{"member": "CoSi₂", "note": "Of the first ending: The thinner slab moves PBEsol's dipole of 0.135 debye by 0.070, so the dipoles are only rough.", "r²SCAN+rVV10": 180.2, "PBEsol": 173.1, "RPBE": 137.0, "LDA": 184.2}, {"member": "NiSi₂", "note": "Of the first ending: A numerical check moves PBEsol's 377 meV by 40 meV, so the values may be off by about as much. The thinner slab moves PBEsol's dipole of -0.141 debye by 0.039, so the dipoles are only rough.", "r²SCAN+rVV10": 95.6, "PBEsol": 99.0, "RPBE": 71.5, "LDA": 104.6}], "agreement": {"margin": 3.0, "all methods": {"on_each_member's_sign": {"agree": 2, "disagree": 0}, "on_each_pair's_order": {"agree": 1, "disagree": 0}}, "PBEsol against r²SCAN+rVV10": {"on_each_member's_sign": {"agree": 2, "disagree": 0}, "on_each_pair's_order": {"agree": 1, "disagree": 0}, "mean_difference": -1.85, "mean_absolute_difference_as_percent_of_the_mean_size": 3.8, "mean_absolute_difference_in_changes_between_members_as_percent_of_their_mean_size": 12.4}, "RPBE against r²SCAN+rVV10": {"on_each_member's_sign": {"agree": 2, "disagree": 0}, "on_each_pair's_order": {"agree": 1, "disagree": 0}, "mean_difference": -33.6, "mean_absolute_difference_as_percent_of_the_mean_size": 24.4, "mean_absolute_difference_in_changes_between_members_as_percent_of_their_mean_size": 22.6}, "LDA against r²SCAN+rVV10": {"on_each_member's_sign": {"agree": 2, "disagree": 0}, "on_each_pair's_order": {"agree": 1, "disagree": 0}, "mean_difference": 6.5, "mean_absolute_difference_as_percent_of_the_mean_size": 4.7, "mean_absolute_difference_in_changes_between_members_as_percent_of_their_mean_size": 5.9}}}, {"quantity": "the step's dipole, in debye for each period, with its lowest ending and the chemical potentials midway", "methods_and_checks": ["Single points in VASP on PBEsol's structures, each stretched to the method's own bulk lattice, at 0 K and with no reconstruction. The slabs are about 18 Å thick, with 0.3 eV of smearing. The method missed our check against 13 measured step energies: r²SCAN+rVV10 was within 20% on Cu, Ag, Pt and Pb, but far off on TiN(111) and Nb(110). Its dipoles were 28% and 76% under two measured ones."], "members": [{"member": "CoSi₂", "note": "Of the first ending: The thinner slab moves PBEsol's dipole of 0.135 debye by 0.070, so the dipoles are only rough.", "r²SCAN+rVV10": 0.183, "PBEsol": 0.135, "RPBE": 0.155, "LDA": 0.116}, {"member": "NiSi₂", "note": "Of the first ending: A numerical check moves PBEsol's 377 meV by 40 meV, so the values may be off by about as much. The thinner slab moves PBEsol's dipole of -0.141 debye by 0.039, so the dipoles are only rough.", "r²SCAN+rVV10": -0.129, "PBEsol": -0.141, "RPBE": -0.102, "LDA": -0.156}], "agreement": {"margin": 0.02, "all methods": {"on_each_member's_sign": {"agree": 2, "disagree": 0}, "on_each_pair's_order": {"agree": 1, "disagree": 0}}, "PBEsol against r²SCAN+rVV10": {"on_each_member's_sign": {"agree": 2, "disagree": 0}, "on_each_pair's_order": {"agree": 1, "disagree": 0}, "mean_difference": -0.03, "mean_absolute_difference_as_percent_of_the_mean_size": 19.2, "mean_absolute_difference_in_changes_between_members_as_percent_of_their_mean_size": 11.5}, "RPBE against r²SCAN+rVV10": {"on_each_member's_sign": {"agree": 2, "disagree": 0}, "on_each_pair's_order": {"agree": 1, "disagree": 0}, "mean_difference": -0.0005, "mean_absolute_difference_as_percent_of_the_mean_size": 17.6, "mean_absolute_difference_in_changes_between_members_as_percent_of_their_mean_size": 17.6}, "LDA against r²SCAN+rVV10": {"on_each_member's_sign": {"agree": 2, "disagree": 0}, "on_each_pair's_order": {"agree": 1, "disagree": 0}, "mean_difference": -0.047, "mean_absolute_difference_as_percent_of_the_mean_size": 30.1, "mean_absolute_difference_in_changes_between_members_as_percent_of_their_mean_size": 12.8}}}]}